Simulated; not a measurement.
{"formula": "Rb4ZnF6", "space_group": "R-3c", "property": "relaxed structure and formation energy", "method": {"name": "r²SCAN", "program": "dft", "known_error": "On oxides and halides in our tests, it missed measured formation enthalpies by 0.07 eV per atom and volumes by 1% on average. Its competing phases and elements may have used any of our builds. Put on one zero, their energies agreed within 0.13 meV per atom in nine of ten, but about one magnetic run in fifty ended in another state."}, "notes": ["A learned potential took the relaxation's first steps, and DFT finished it. No distortion of lower symmetry was looked for, except any that an order of spins or orbitals brings, so the crystal may be unstable against one.", "The hull is built from a list of measured and predicted phases of these elements, in the same method. Most of those were relaxed by a learned potential and then loosely by DFT, which in a few left the potential's cell as it was.", "A label such as Rb1 counts that element's sites, in the structure's order.", "The formation energy is relative to bcc Rb, hcp Zn and F₂ molecules.", "Our list of phases has no other structure of this formula, so none was compared.", "The gap of a halide in r²SCAN is typically 25 to 35% too narrow, by our tests."], "structure": {"cell": {"a": 10.433, "c": 13.25}, "sites": [["Rb", "6a", 0, 0, 0.25], ["Rb", "18e", 0.3646, 0, 0.25], ["Zn", "6b", 0, 0, 0], ["F", "36f", 0.0199, 0.1707, 0.4098]], "relaxed_in": "r²SCAN", "before_relaxation": {"source": "a guess, made by putting other elements into a known structure and scaling its cell", "space_group": "R-3c", "cell": {"a": 10.58, "c": 13.169}, "sites": [["Rb", "6a", 0, 0, 0.25], ["Rb", "18e", 0.3635, 0, 0.25], ["Zn", "6b", 0, 0, 0], ["F", "36f", 0.0251, 0.1816, 0.4017]]}}, "values": {"formation_energy_eV_per_atom": -2.844, "energy_above_hull_meV_per_atom": 17, "cohesive_energy_eV_per_atom": 3.73, "band_gap_eV": 5.42, "gap_is_direct": false, "least_direct_gap_eV": 5.45, "density_g_per_cm3": 4.16, "volume_Å3_per_atom": 18.92, "magnetic_order": "none", "dimensions_of_bonding": 3, "is_polar": false, "nearest_neighbours_Å": {"Zn–F": 2.07, "Rb–F": 2.71}, "neighbours": {"Rb1": "6 F at 2.71 Å", "Rb2": "8 F at 2.82 to 3.01 Å", "Zn": "6 F at 2.07 Å [ZnF₆ octahedron]", "F": "1 Zn at 2.07 Å and 5 Rb at 2.71 to 3.01 Å"}, "shortest_distances_of_other_pairs_Å": {"Rb–Zn": 3.31, "Rb–Rb": 3.8}, "lowest_mixture_of_other_formulas": [{"formula": "Rb2ZnF4", "space_group": "I4/mmm", "share_of_atoms": 0.636, "formation_energy_eV_per_atom": -2.856, "structure_is_from": "the Materials Project"}, {"formula": "RbF", "space_group": "Fm-3m", "share_of_atoms": 0.364, "formation_energy_eV_per_atom": -2.87, "structure_is_from": "the Materials Project"}], "energy_above_that_mixture_meV_per_atom": 17}, "notes_on_the_results": {"notes": ["No moments survive from a start with parallel spins.", "The band gap is indirect, from the zone-boundary point k = (0, 0.5, 1) to Γ. The least direct gap lies at Γ. Here k is in the reciprocal axes of the conventional cell."]}, "run_times": {"relaxation_and_ground_state": ["The learned potential PET-MAD, first guess at the structure, which DFT may not use (22 atoms): 12 s on 4 vCPUs (Intel Xeon).", "r²SCAN single point, 2 runs (22 atoms): 24 s (3×3×3 k-mesh, spin-polarised) and 29 s (108 k-points) on 4 vCPUs (Intel Xeon).", "r²SCAN relaxation (22 atoms, 3×3×3 k-mesh, 4 steps): 6 s on 16 vCPUs (Intel Xeon).", "r²SCAN single point with band energies (22 atoms, 3×3×3 k-mesh, bands at 23 k-points): 7 s on 16 vCPUs (Intel Xeon).", "r²SCAN single point with band energies (22 atoms, 3×3×3 k-mesh, bands at 8 k-points): 19 s on 4 vCPUs (Intel Xeon).", "Together these used 9.1 vCPU-minutes."]}}